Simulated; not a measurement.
{"formula": "Cu3Au", "space_group": "Pm-3m", "property": "relaxed structure and ground state", "method": {"name": "r²SCAN", "program": "VASP 6.6.1", "in_general": "The crystal is relaxed with density functional theory in VASP, a plane-wave PAW code, using r²SCAN, a meta-GGA functional, with spin. DFT starts from a learned potential's guess (PET-MAD or PET-OMat) where that lies near the starting structure, and from the starting structure too where the guess goes far. A few collinear magnetic orders are tried wherever a moment survives, and the relaxation keeps the starting symmetry unless such an order lowers it. All this is at 0 K, for perfectly ordered crystals, without zero-point energy, spin–orbit coupling, a Hubbard U or long-range dispersion forces. VASP gives the energies, forces and stresses, and our own optimiser moves the atoms and the cell, with the stress corrected for the finite cutoff.", "caveats": ["It also exists as a random alloy. This is the ordered form, which has the same cubic axes."]}, "values": {"volume_Å3_per_atom": 13.0, "density_g_per_cm3": 12.38, "formation_energy_eV_per_atom": -0.04, "cohesive_energy_eV_per_atom": 3.81, "band_gap_eV": 0.0, "magnetic_order": "none"}, "structure": {"cell": {"a": 3.732}, "sites": [["Cu", "3c", 0, 0.5, 0.5], ["Au", "1a", 0, 0, 0]], "relaxed_in": "r²SCAN", "starting_structure": "a measured one from the Crystallography Open Database", "before_relaxation": {"space_group": "Pm-3m", "cell": {"a": 3.74}, "sites": [["Cu", "3c", 0, 0.5, 0.5], ["Au", "1a", 0, 0, 0]]}}, "measured": ["Measured at an unlisted temperature: a = 3.740 Å (Crystal Structures, page 89, 1973; COD 9013496). The relaxed volume is 0.6% smaller."], "notes_on_the_results": {"notes": ["Relaxed Cu₃Au: space group Pm-3m, 4 atoms in the primitive cell, 13.00 Å³ per atom, 12.38 g/cm³", "Neighbours: Cu has 8 Cu at 2.64 Å and 4 Au at 2.64 Å [cuboctahedron]. Au has 12 Cu at 2.64 Å [cuboctahedron]. The shortest Au–Au distance is 3.73 Å.", "Formation energy: −0.040 eV per atom, from fcc Cu (space group Fm-3m) and fcc Au (space group Fm-3m).", "Magnetism: no moments. No lower state came from starting with parallel spins.", "Band gap (r²SCAN): none, so it is a metal. The density of states at the Fermi level, averaged over about 0.1 eV, is 0.26 per eV per atom."]}, "run_times": {"this_calculation": ["VASP, r²SCAN single point, 3 runs (4 atoms, light settings): from 26 s (5×5×5 k-mesh, spin-polarised) to 39 s (500 k-points, spin-polarised) on 4 vCPUs (AMD EPYC), summing to 93 s.", "The learned potential PET-OMat, finite-difference Hessian to precondition DFT's relaxation, 2 runs (4 atoms): 10 to 13 s each on 4 vCPUs (AMD EPYC).", "VASP, r²SCAN relaxation (4 atoms, 500 k-points, 2 steps): 54 s on 4 vCPUs (AMD EPYC).", "VASP, r²SCAN relaxation (4 atoms, 2,000 k-points, 2 steps): 55 s on 16 vCPUs (AMD EPYC).", "VASP, r²SCAN single point with band energies (4 atoms, 864 k-points, bands at 85 k-points): 67 s on 4 vCPUs (AMD EPYC).", "Together these used 30 vCPU-minutes."]}}